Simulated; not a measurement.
{"material": "amorphous ScTaO₄ on GaAs", "family": "amorphous insulators on silicon, germanium and other cubic channels", "design": {"channel": "GaAs", "host": "Sc", "guest": "Ta", "share": 0.5, "nitrogen": 0}, "what": "one cell of amorphous ScTaO₄", "formula": "Sc17Ta17O68", "method": "Quenched from the melt with the learned potential PET-MAD, which also gave the vibrations, and relaxed with its cell in r²SCAN (our DFT code). The gap with vibrations is from one snapshot, so its difference from the gap at rest is noisy. A gap is at Γ. It passes over one filled level for every 20 anions, and up to as many empty ones that are spread over fewer than ten atoms. The optical permittivity is from r²SCAN in VASP.", "check_against_measurements": {"summary": "This method failed its check, against internal photoemission from one group on 12 channels and photoemission from seven groups on silicon. Between channels, a change in the insulator's conduction edge over the channel's valence edge was 0.68 eV off (root mean square), where 0.5 was allowed and predicting no change gives 0.70. A change of insulator was 0.69 eV off for electrons, against 0.64, and 0.87 for holes, against 0.92. Without silica, both were about twice as far off as predicting no change. Against internal photoemission, the conduction edges of insulators other than silica lay 0.5 eV too low on silicon, on average, and 0.5 eV too high on germanium. Barriers for holes were 0.7 eV too high on average, and Al₂O₃'s and HfO₂'s on silicon 0.9 to 2.3 eV too high. Nine of the alloy channels weren't compared, SiGe among them. The channel's gap, which the barrier for electrons subtracts, is unchecked, as are the density, the permittivity and the bonds.", "properties": {}}, "caveats": ["By our own rule, a cell is partly crystallised if its cations' strongest Bragg peak is over half a perfect crystal's. Glassy ones have 0.15 to 0.4 of it, and some lie between.", "The hybrid's gaps of these glasses can miss those of real films by about 2 eV either way. Silica's is 9.9 eV against a measured 8.9 (Afanas'ev and Stesmans, 2000)."], "quench_ps": 13.8, "partly_crystallised": false, "density_g_cm3": 5.694, "optical_permittivity_zz": 3.919, "gap_ev": {"r2scan": 4.282, "hse06": 5.379, "dielectric_dependent_pbe0": 6.195, "dielectric_dependent_pbe0_with_vibrations": 5.882}, "cations": {"Sc": {"anions_around": 5.824, "median_bond_angstrom": 2.103}, "Ta": {"anions_around": 5.588, "median_bond_angstrom": 1.968}}, "largest_force_left_ev_angstrom": 0.045, "structure_from_learned_potential": {"lattice_angstrom": [[11.319, 0.0, 0.0], [0.0, 11.319, 0.0], [0.0, 0.0, 11.319]], "sites_fractional": [["O", 0.5341, 0.5241, 0.3771], ["Sc", 0.4126, 0.1733, 0.9457], ["Sc", 0.5116, 0.7393, 0.0547], ["Sc", 0.0324, 0.4729, 0.2362], ["O", 0.3118, 0.4008, 0.2632], ["O", 0.2897, 0.8775, 0.4503], ["O", 0.8107, 0.9294, 0.6933], ["Sc", 0.2759, 0.2999, 0.4155], ["Sc", 0.6867, 0.8891, 0.5543], ["Ta", 0.2962, 0.9511, 0.0785], ["O", 0.7707, 0.3159, 0.9811], ["O", 0.9146, 0.5967, 0.5984], ["Sc", 0.0434, 0.1721, 0.231], ["Ta", 0.7405, 0.8669, 0.8473], ["O", 0.2877, 0.194, 0.5712], ["O", 0.2457, 0.9214, 0.2396], ["O", 0.7542, 0.9393, 0.2125], ["O", 0.6029, 0.5036, 0.9536], ["Ta", 0.4418, 0.8897, 0.7987], ["O", 0.8382, 0.4662, 0.7901], ["Ta", 0.0802, 0.1169, 0.9223], ["Sc", 0.7806, 0.2158, 0.5709], ["O", 0.4166, 0.332, 0.0526], ["O", 0.4666, 0.749, 0.8763], ["O", 0.8984, 0.8127, 0.8875], ["O", 0.4052, 0.9794, 0.9383], ["O", 0.7089, 0.7143, 0.7945], ["O", 0.1629, 0.971, 0.9899], ["O", 0.497, 0.0596, 0.2748], ["Sc", 0.7788, 0.7635, 0.1606], ["O", 0.8085, 0.6226, 0.0299], ["O", 0.0946, 0.3302, 0.1602], ["Ta", 0.6139, 0.0127, 0.1525], ["O", 0.5617, 0.2351, 0.5849], ["O", 0.7767, 0.2203, 0.742], ["O", 0.3271, 0.862, 0.6896], ["O", 0.4525, 0.0421, 0.4831], ["Sc", 0.6366, 0.6774, 0.3706], ["O", 0.4109, 0.5768, 0.0862], ["O", 0.7337, 0.7095, 0.5386], ["O", 0.3427, 0.1093, 0.1069], ["O", 0.1419, 0.5862, 0.1539], ["Ta", 0.987, 0.4209, 0.8279], ["O", 0.5558, 0.2043, 0.8289], ["O", 0.8936, 0.3521, 0.544], ["O", 0.6842, 0.3084, 0.4283], ["Sc", 0.7544, 0.5895, 0.6839], ["O", 0.2208, 0.1976, 0.9418], ["O", 0.3974, 0.3917, 0.568], ["Sc", 0.4641, 0.4543, 0.2078], ["O", 0.1185, 0.99, 0.5283], ["O", 0.4685, 0.2851, 0.3728], ["Ta", 0.5471, 0.4072, 0.4986], ["O", 0.845, 0.8891, 0.459], ["O", 0.5956, 0.1205, 0.0312], ["O", 0.0156, 0.0053, 0.3038], ["O", 0.6308, 0.4861, 0.6129], ["O", 0.6647, 0.8546, 0.0064], ["O", 0.8986, 0.2092, 0.3169], ["Sc", 0.84, 0.0371, 0.3558], ["O", 0.8631, 0.4383, 0.181], ["O", 0.5956, 0.9129, 0.733], ["O", 0.1301, 0.7225, 0.9452], ["O", 0.487, 0.8936, 0.156], ["O", 0.9768, 0.5601, 0.3976], ["Ta", 0.7098, 0.1869, 0.8849], ["Ta", 0.1353, 0.9105, 0.3751], ["Ta", 0.5626, 0.1484, 0.406], ["Ta", 0.9694, 0.6987, 0.9834], ["O", 0.7716, 0.0355, 0.9007], ["O", 0.3901, 0.0786, 0.7343], ["Sc", 0.4263, 0.9113, 0.3485], ["Ta", 0.2425, 0.6306, 0.0346], ["O", 0.3257, 0.7796, 0.0609], ["Sc", 0.2962, 0.0042, 0.5838], ["O", 0.6823, 0.145, 0.2619], ["Sc", 0.4277, 0.4537, 0.9272], ["O", 0.0006, 0.1218, 0.0624], ["O", 0.3772, 0.3251, 0.8083], ["Sc", 0.7665, 0.3102, 0.2685], ["O", 0.6387, 0.4099, 0.1731], ["O", 0.1243, 0.3909, 0.4362], ["Ta", 0.0082, 0.4568, 0.5345], ["O", 0.957, 0.7689, 0.1249], ["O", 0.0004, 0.2615, 0.8604], ["O", 0.8083, 0.7013, 0.325], ["O", 0.2647, 0.5184, 0.9182], ["O", 0.2112, 0.1838, 0.3006], ["O", 0.6171, 0.6852, 0.1914], ["Ta", 0.7338, 0.467, 0.0468], ["O", 0.0797, 0.4528, 0.6929], ["O", 0.696, 0.0662, 0.4827], ["O", 0.9118, 0.0987, 0.5436], ["Ta", 0.4149, 0.2346, 0.6758], ["Ta", 0.9076, 0.7183, 0.4707], ["Sc", 0.2635, 0.2752, 0.1474], ["O", 0.5661, 0.8294, 0.4198], ["O", 0.0531, 0.7721, 0.3811], ["O", 0.0392, 0.0284, 0.7734], ["O", 0.0067, 0.5247, 0.9538], ["O", 0.9905, 0.8058, 0.6018], ["Ta", 0.9681, 0.9698, 0.633]]}, "structure_after_r2scan": {"lattice_angstrom": [[11.717, -0.117, -0.147], [-0.117, 11.164, -0.227], [-0.147, -0.227, 10.995]], "sites_fractional": [["O", 0.5359, 0.5229, 0.3853], ["Sc", 0.413, 0.1613, 0.9463], ["Sc", 0.5185, 0.717, 0.0403], ["Sc", 0.0177, 0.4913, 0.2106], ["O", 0.3056, 0.3936, 0.2693], ["O", 0.2879, 0.8951, 0.4023], ["O", 0.8194, 0.9391, 0.6967], ["Sc", 0.2756, 0.2973, 0.419], ["Sc", 0.6974, 0.8903, 0.5558], ["Ta", 0.2695, 0.9408, 0.0476], ["O", 0.7388, 0.3356, 0.9895], ["O", 0.9202, 0.597, 0.6023], ["Sc", 0.0351, 0.1791, 0.2368], ["Ta", 0.7546, 0.8819, 0.8483], ["O", 0.3016, 0.1809, 0.5617], ["O", 0.1845, 0.9102, 0.1876], ["O", 0.7569, 0.9396, 0.2134], ["O", 0.5821, 0.5268, 0.9606], ["Ta", 0.4531, 0.8845, 0.7841], ["O", 0.8511, 0.4834, 0.8078], ["Ta", 0.0743, 0.1273, 0.9189], ["Sc", 0.7798, 0.2209, 0.5721], ["O", 0.4099, 0.323, 0.059], ["O", 0.4705, 0.7425, 0.8618], ["O", 0.9044, 0.8332, 0.9036], ["O", 0.4012, 0.965, 0.9308], ["O", 0.721, 0.7243, 0.7953], ["O", 0.1618, 0.9755, 0.9314], ["O", 0.497, 0.0454, 0.26], ["Sc", 0.7847, 0.7663, 0.1611], ["O", 0.8155, 0.6343, 0.0222], ["O", 0.0838, 0.3392, 0.1673], ["Ta", 0.6169, 0.996, 0.14], ["O", 0.5625, 0.2311, 0.582], ["O", 0.7636, 0.2271, 0.7474], ["O", 0.3544, 0.8486, 0.656], ["O", 0.4666, 0.0296, 0.4777], ["Sc", 0.6521, 0.6639, 0.3742], ["O", 0.4074, 0.5741, 0.1027], ["O", 0.746, 0.7053, 0.5385], ["O", 0.3245, 0.0937, 0.0984], ["O", 0.1604, 0.5965, 0.1854], ["Ta", 0.9905, 0.4319, 0.8512], ["O", 0.5471, 0.2159, 0.8269], ["O", 0.8949, 0.3522, 0.5494], ["O", 0.6837, 0.308, 0.4279], ["Sc", 0.7662, 0.5918, 0.6881], ["O", 0.2064, 0.216, 0.9516], ["O", 0.4079, 0.3876, 0.5757], ["Sc", 0.4574, 0.4369, 0.2187], ["O", 0.1215, 0.9833, 0.5227], ["O", 0.4719, 0.2803, 0.3657], ["Ta", 0.5517, 0.4029, 0.5042], ["O", 0.8539, 0.8919, 0.4651], ["O", 0.5788, 0.1105, 0.0231], ["O", 0.0041, 0.0119, 0.3086], ["O", 0.6417, 0.4822, 0.6211], ["O", 0.6646, 0.862, 0.0045], ["O", 0.8871, 0.2142, 0.3076], ["Sc", 0.8378, 0.0432, 0.3551], ["O", 0.8436, 0.453, 0.1816], ["O", 0.6059, 0.9175, 0.734], ["O", 0.1338, 0.7329, 0.9717], ["O", 0.5242, 0.8539, 0.1729], ["O", 0.9873, 0.5509, 0.3975], ["Ta", 0.6959, 0.1985, 0.8917], ["Ta", 0.1257, 0.912, 0.3511], ["Ta", 0.564, 0.1436, 0.3969], ["Ta", 0.9738, 0.7124, 0.9933], ["O", 0.7694, 0.0519, 0.9174], ["O", 0.3942, 0.0702, 0.7324], ["Sc", 0.4484, 0.8944, 0.3442], ["Ta", 0.2456, 0.6326, 0.0554], ["O", 0.3399, 0.7806, 0.0609], ["Sc", 0.3023, 0.9954, 0.566], ["O", 0.6754, 0.1418, 0.2534], ["Sc", 0.4145, 0.4499, 0.9353], ["O", 0.0094, 0.1081, 0.0655], ["O", 0.3669, 0.3171, 0.8107], ["Sc", 0.7572, 0.3115, 0.259], ["O", 0.6261, 0.4081, 0.1827], ["O", 0.1347, 0.3762, 0.4738], ["Ta", 0.0139, 0.4551, 0.5427], ["O", 0.9608, 0.776, 0.1435], ["O", 0.9839, 0.2698, 0.8766], ["O", 0.8152, 0.6974, 0.3233], ["O", 0.2552, 0.5127, 0.9349], ["O", 0.202, 0.1796, 0.2957], ["O", 0.6462, 0.6463, 0.1707], ["Ta", 0.7102, 0.4993, 0.067], ["O", 0.0742, 0.4633, 0.7137], ["O", 0.6969, 0.0654, 0.4785], ["O", 0.9097, 0.1083, 0.5335], ["Ta", 0.4216, 0.2303, 0.6771], ["Ta", 0.9164, 0.7146, 0.4733], ["Sc", 0.2485, 0.2702, 0.142], ["O", 0.5809, 0.8146, 0.423], ["O", 0.0504, 0.7726, 0.3793], ["O", 0.0303, 0.0525, 0.758], ["O", 0.0132, 0.5334, 0.9938], ["O", 0.9932, 0.807, 0.607], ["Ta", 0.9709, 0.9769, 0.6155]]}, "run_times": ["r²SCAN and HSE06 on the channel's crystal in our DFT code (8 atoms): 46 s on 16 vCPUs (Intel Xeon).", "melt, quench and vibrations of the glass with PET-MAD, 6 runs (102 atoms): 1,487 to 1,581 s each on 4 vCPUs (AMD EPYC).", "r²SCAN relaxation of the glass in our DFT code, 6 runs (102 atoms): 207 to 460 s each on 16 vCPUs (AMD EPYC).", "levels of the glass in our DFT code, once with HSE06 and twice with dielectric-dependent PBE0, 6 runs (102 atoms): 228 to 411 s each on 16 vCPUs (AMD EPYC).", "melt and quench of the insulator on the channel with PET-MAD, 10 runs (226 atoms): 925 to 1,587 s each on 16 vCPUs (AMD EPYC, Intel Xeon).", "r²SCAN relaxation of the stack in our DFT code, 10 runs (226 atoms): 257 to 800 s each on 16 vCPUs (AMD EPYC, Intel Xeon)."]}